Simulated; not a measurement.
{"formula": "Mg3PdZn2", "space_group": "P4/mmm", "property": "plasma frequency and Fermi velocity", "method": {"name": "r²SCAN", "program": "The DFT code and BoltzTraP2 26.3.1", "known_error": "In our tests on 28 metals, its plasma frequencies missed the measured ones by 13% in the median and were mostly too high, most of all in the magnets Fe and FeSn, at 1.7 and 2.6 times the measured."}, "notes": ["BoltzTraP2 interpolated the bands from 480 irreducible k-points. The sums over the Fermi surface are at 300 K, without spin–orbit coupling. The plasma frequency is Drude's, unscreened. All electrons are taken to have one mean free path λ, which isn't calculated. Correlations that make electrons heavier are left out."], "structure": {"cell": {"a": 3.238, "c": 9.571}, "sites": [["Mg", "1a", 0, 0, 0], ["Mg", "2g", 0, 0, 0.3442], ["Pd", "1d", 0.5, 0.5, 0.5], ["Zn", "2h", 0.5, 0.5, 0.1757]], "relaxed_in": "r²SCAN", "starting_structure": "a calculated one from the Alexandria database"}, "values": {"plasma_frequency_eV": 7.03, "rms_fermi_velocity_1e5_m_per_s": 11.0, "resistivity_times_mean_free_path_1e-16_ohm_m2": 11.5, "lowest_plasma_frequency_eV": 6.35, "highest_plasma_frequency_eV": 7.35, "resistivity_times_mean_free_path_along_best_axis_1e-16_ohm_m2": 11.0, "resistivity_times_mean_free_path_along_worst_axis_1e-16_ohm_m2": 12.7}, "ground_state": {"method": "r²SCAN", "program": "dft", "energy_above_hull_meV_per_atom": 54, "magnetic_order": "none"}, "notes_on_the_results": {"notes": ["The plasma frequency is 7.35 eV in the ab plane and 6.35 along c, with a root mean square of 7.03. On their own k-mesh, these sums have 0.26 states per eV and atom at the Fermi level.", "The resistivity times λ is 11.0 × 10⁻¹⁶ Ω m² in the ab plane and 12.7 along c, with a harmonic mean of 11.5."]}, "run_times": {"this_property": ["r²SCAN single point with band energies, 4 runs (6 atoms, 432 k-points): from 11 s (bands at 84 k-points) to 26 s (bands at 320 k-points) on 4 vCPUs (AMD EPYC), summing to 77 s.", "r²SCAN single point with band energies (6 atoms, 432 k-points, bands at 480 k-points): 7 s on 16 vCPUs (AMD EPYC).", "BoltzTraP2, band interpolation and Boltzmann transport, 3 runs (6 atoms, 4 bands): from 9 s (192 irreducible k-points) to 11 s (480 irreducible k-points) on 4 vCPUs (AMD EPYC), summing to 30 s.", "Together these used 9.0 vCPU-minutes."]}}